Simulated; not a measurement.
{"formula": "FeScTeO6", "space_group": "P4_2nm", "property": "refractive index and optical absorption", "method": {"name": "r²SCAN+U by independent particles, moved to HSE06's gap, without excitons, local fields, phonons or spin–orbit coupling", "program": "dft", "known_error": "We have no test on magnets, and in our tests on 54 other crystals with direct gaps over 1.2 eV, it missed the refractive index measured below the gap by 3% on average."}, "notes": ["In a magnet one shift for all transitions is crude, and those within an ion's own shell, which colour many such crystals, are missing. If p, d or f levels of Te form a band edge, spin–orbit coupling mixes them, which can brighten a weak or forbidden transition, though not one that parity forbids.", "The onsets share the error of HSE06's gap. In our tests on 44 magnetic insulators of 3d metals, HSE06 missed the measured gap, mostly an edge of absorption, by 0.7 eV on average, and was usually too wide.", "The remaining notes are on the crystal's structure and ground state.", "In our tests on oxides, the gap in r²SCAN with a U missed measured ones by 0.5 eV on average, and was about as often too wide as too narrow.", "r²SCAN+U can choose the wrong magnetic order, or give one to a crystal that really has none."], "caution": "Some of these results are doubtful; see the notes after them.", "structure": {"cell": {"a": 4.687, "c": 9.28}, "sites": [["Fe", "2a", 0, 0, 0], ["Sc", "2a", 0, 0, 0.3291], ["Te", "2a", 0, 0, 0.6646], ["O", "4c", 0.186, 0.186, 0.8241], ["O", "4c", 0.1942, 0.1942, 0.5103], ["O", "4c", 0.2079, 0.2079, 0.1609]], "relaxed_in": "r²SCAN+U (U = 2.5 eV on Fe)", "starting_structure": "a calculated one from the Alexandria database"}, "values": {"refractive_index_at_long_wavelengths": 2.05, "electronic_permittivity": 4.22, "refractive_index_at_589_nm": 2.12, "refractive_index_at_589_nm_by_polarisation": {"across c": 2.08, "along c": 2.19}, "birefringence_at_long_wavelengths": 0.104, "birefringence_at_589_nm": 0.108, "abbe_number": 23, "onset_of_direct_absorption_at_1_per_μm_eV": 3.78, "onset_above_band_gap_eV": 0.51, "onset_of_direct_absorption_at_10_per_μm_eV": 4.16, "direct_absorption_at_589_nm_per_μm": 0, "efficiency_of_an_ideal_solar_cell_0.5_μm_thick_by_direct_absorption_percent": 0.4}, "ground_state": {"method": "r²SCAN+U", "program": "dft", "energy_above_hull_meV_per_atom": 18, "magnetic_order": "antiferromagnetic"}, "notes_on_the_results": {"notes": ["Every transition is moved up by 1.06 eV, which makes the least direct gap 3.30 eV, as in HSE06. The band gap in HSE06 is 3.27 eV, and without phonons nothing is absorbed between the two.", "The transition across r²SCAN+U's least direct gap is forbidden or nearly so: its Kane energy 2|p|²/m is under 0.01 eV. The first transition at that point whose mean Kane energy is 1 eV or more lies 1.92 eV higher.", "Direct absorption that is under 1 per μm, but can still matter in a thick piece, begins at the least direct gap of 3.30 eV.", "The polarisations' onsets lie close together: their spread, from where one reaches 1 per μm to where all do, is 0.02 eV.", "Up to 10 eV, the mean ε₂, smoothed by 0.1 eV, has peaks of 3.2 at 5.1 eV, 3.2 at 6.0 eV and 4.1 at 7.5 eV.", "The order of its spins splits polarisations that the given structure makes alike, so the spread of the onsets is unsure, and the birefringence may owe something to that order."]}, "run_times": {"this_property": ["HSE06 single point with band energies (36 atoms, 45 k-points, bands at 8 k-points, spin-polarised): 1.9 min on 32 vCPUs (AMD EPYC).", "r²SCAN+U single point with independent-particle optics (36 atoms, 96 k-points, 292 bands, k·p interpolation between the k-points, spin-polarised): 3.9 min on 16 vCPUs (AMD EPYC).", "r²SCAN+U single point with independent-particle optics (36 atoms, 96 k-points, 1 k-point for the optics, 89 empty bands, spin-polarised): 2.6 min on 16 vCPUs (AMD EPYC).", "Together these used 2.8 vCPU-hours."]}}